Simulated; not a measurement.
{"molecule": "VO(OiPr)", "what": "The cross section and rate for the ionisation of isopropoxooxovanadium by electrons, with its polarisability, in the gas", "formula": "C3H7O2V", "ligands": {"OiPr": "isopropoxo"}, "about": "Each species is calculated as one molecule in vacuum, in its lowest form found. Molecules are chosen to fill series, and some have never been made.", "series": ["The ions of V(O)X, in the gas", "The ions of VO(OiPr)ₙ, in the gas"], "method": {"structure": "The lowest form found of the neutral, a triplet, from starts that the learned potential OrbMol-v2 proposed. It was relaxed in ωB97X-D3(BJ), in PySCF.", "cross_section": "The binary-encounter-Bethe (BEB) model of Kim and Rudd (Phys. Rev. A 50, 3954), a formula with no fitted constant, on the binding and kinetic energies of Hartree–Fock orbitals from PySCF 2.15.1. Those are in def2-TZVP. The level with the largest share (80%) of the orbital that ωB97X-D3(BJ)'s ion lacks is moved to ωB97M-V's vertical ionisation energy, as is any that lies above that, and the others keep Hartree–Fock's energies, which are often too deep. The rates depend strongly on those levels, so they're rougher than the peak. It's the total over all the ions that a collision gives, but leaves out excitation followed by autoionisation. Orbitals of like energies are listed together. Atoms beyond Ne have that basis uncontracted, and SBKJC core potentials, after Huo and Kim (Chem. Phys. Lett. 319, 576). Ionisation from those cores is left out.", "on_G₀W₀'s_levels": "The same sum, on ωB97X-D3(BJ)'s orbitals in that basis, with their binding energies from PySCF's G₀W₀ (density-fitted, by analytic continuation), and with no level moved. Each estimates a band of the photoelectron spectrum, without spin–orbit coupling, though beyond about 20 eV a real band often breaks up into satellites. Levels that DFT puts deeper than 40 eV only keep DFT's energies, and are marked so. A level's make-up is Löwdin's, in the free atoms' orbitals. Each spin has levels of its own, which only roughly stand for the ion's multiplets.", "dipole_and_polarisability": "ωB97M-V without its VV10 term, in PySCF, with all electrons in x2c-TZVPPall and diffuse functions. The polarisability is the electronic part alone, from the dipole in small static fields."}, "checks_against_measurements": ["On 1 measured peak cross section of a transition metal's compound, BEB on Hartree–Fock's levels is off by 0.30 Å² (2.0%), but that is too few to judge. BEB on G₀W₀'s levels is off by 9.7%.", "The rates, and the cross sections away from the peak, aren't checked.", "On 23 measured first photoelectron bands of transition metals' compounds (mostly closed shells), G₀W₀ is off by a mean of 0.25 eV (2.6%) and at most 0.7 eV, which passes the limit of 5% that was set beforehand. Their deeper levels aren't checked.", "On 16 measured polarisabilities (of hydrides, halides, three metallocenes and OsO4), ωB97M-V is off by a mean of 0.31 Å³ (3.6%), which passes the limit of 6% that was set beforehand, as do its trends. It had no case like this one, so this counts as unchecked."], "doubts": ["Some of these results are doubtful; see the notes after them."], "vertical_ionisation_energy_eV": {"ωB97M-V": 8.37, "PBE0-D3(BJ)": 8.24, "r²SCAN-D4": 7.82, "B2GP-PLYP-D3(BJ)": 7.96, "CCSD(T)": 8.0}, "Hartree–Fock_orbitals_[binding_eV,kinetic_eV,electrons]": [[10.9, 58.8, 2], [11.6, 50.6, 2], [11.8, 65.5, 1], [12.0, 53.6, 1], [12.1, 60.8, 1], [12.8, 58.2, 2], [13.1, 69.0, 1], [13.1, 118.6, 2, "moved to the ionisation energy"], [13.8, 36.3, 2], [14.1, 39.4, 2], [14.7, 27.2, 2], [14.8, 38.3, 2], [16.2, 35.5, 2], [16.8, 36.4, 2], [17.7, 35.1, 2], [21.5, 41.4, 2], [25.4, 35.0, 2], [28.0, 41.8, 2], [30.8, 81.7, 1], [32.4, 85.1, 1], [35.6, 69.4, 2], [51.8, 74.1, 2], [55.7, 72.1, 1], [57.4, 72.2, 1], [59.5, 74.9, 2], [86.1, 40.8, 1], [90.7, 40.8, 1], [305.8, 436.0, 6], [558.0, 794.5, 4]], "BEB_cross_section_Å²": {"10 eV": 0.123, "12 eV": 0.383, "15 eV": 1.58, "20 eV": 4.55, "30 eV": 9.05, "50 eV": 13.1, "70 eV": 14.3, "100 eV": 14.4, "200 eV": 12.0, "500 eV": 7.34, "1000 eV": 4.53}, "its_peak": {"eV": 84, "Å²": 14.5}, "BEB_rate_coefficient_for_Maxwellian_electrons_m³_per_s": {"kT = 2 eV": {"value": 2.9e-16, "with_the_methods'_highest_and_lowest_ionisation_energies": [2.9e-16, 3.5e-16]}, "kT = 3 eV": {"value": 2.4e-15, "with_the_methods'_highest_and_lowest_ionisation_energies": [2.4e-15, 2.6e-15]}, "kT = 5 eV": {"value": 1.6e-14, "with_the_methods'_highest_and_lowest_ionisation_energies": [1.6e-14, 1.7e-14]}, "kT = 10 eV": {"value": 9e-14, "with_the_methods'_highest_and_lowest_ionisation_energies": [9e-14, 9.2e-14]}}, "on_G₀W₀'s_levels": {"G₀W₀_levels_[binding_eV,kinetic_eV,electrons,make-up]": [[8.3, 115.9, 2, "87% V 3d"], [10.2, 53.7, 1, "67% O 2p"], [10.2, 59.4, 3, "67% O 2p"], [11.2, 74.3, 2, "78% O 2p"], [11.6, 62.5, 4, "65% O 2p, 22% V 3d"], [12.9, 35.8, 3, "50% C 2p, 31% H 1s"], [13.0, 38.6, 1, "39% C 2p, 31% H 1s"], [13.7, 39.9, 2, "46% C 2p, 26% H 1s"], [13.9, 27.7, 2, "59% C 2p, 37% H 1s"], [14.8, 34.1, 2, "60% C 2p"], [15.5, 36.2, 2, "56% C 2p"], [16.2, 35.8, 2, "48% C 2p, 24% O 2p"], [19.3, 42.7, 2, "26% H 1s, 25% C 2s"], [22.5, 35.9, 2, "48% C 2s, 33% H 1s"], [24.3, 43.9, 2, "49% C 2s, 22% H 1s"], [26.7, 85.2, 2, "84% O 2s"], [30.0, 68.8, 2, "61% O 2s"], [45.9, 73.3, 2, "100% V 3p", "DFT's"], [49.1, 72.9, 4, "97% V 3p", "DFT's"], [74.4, 40.3, 1, "98% V 3s", "DFT's"], [76.6, 40.4, 1, "98% V 3s", "DFT's"], [279.8, 435.5, 6, "99% C 1s", "DFT's"], [522.0, 793.8, 4, "100% O 1s", "DFT's"]], "BEB_cross_section_Å²": {"10 eV": 0.132, "12 eV": 0.692, "15 eV": 2.38, "20 eV": 5.88, "30 eV": 10.9, "50 eV": 15.2, "70 eV": 16.3, "100 eV": 16.3, "200 eV": 13.4, "500 eV": 8.16, "1000 eV": 5.02}, "its_peak": {"eV": 82, "Å²": 16.5}, "BEB_rate_coefficient_for_Maxwellian_electrons_m³_per_s": {"kT = 2 eV": 4.2e-16, "kT = 3 eV": 3.3e-15, "kT = 5 eV": 2.1e-14, "kT = 10 eV": 1.1e-13}, "agreement": "Its first level, at 8.31 eV, is 1% below ωB97M-V's vertical ionisation energy. Its peak is 14% above that on Hartree–Fock's levels, and its rate at kT = 3 eV is 40% above theirs."}, "in_ωB97M-V": {"dipole_moment_D": 3.15, "mean_polarisability_Å³": 11.6}, "atoms_in_ωB97X-D3(BJ)_Å": "V 0.000 0.000 0.000; O 0.636 -1.328 0.610; C 1.562 2.599 -2.343; C 0.112 2.123 -2.370; C -0.204 1.313 -3.625; O -0.163 1.357 -1.223; H 1.786 3.245 -3.207; H 2.246 1.734 -2.371; H 1.763 3.170 -1.423; H -0.550 3.011 -2.349; H -1.251 0.974 -3.611; H 0.448 0.425 -3.677; H -0.045 1.912 -4.536", "notes_on_the_results": {"doubts": ["ωB97M-V is 0.37 eV from CCSD(T) for the vertical ionisation energy, so the main value is unsure.", "In the reference determinant of B2GP-PLYP-D3(BJ), VO(OiPr)⁺ at the neutral's structure is a mixture of spins (⟨S²⟩ is 0.95, against 0.75 for a pure doublet), which makes B2GP-PLYP-D3(BJ) less sure."]}, "run_times": ["ωB97X-D3(BJ) relaxations of a neutral species, with its vibrations, and its single points in four functionals and with spin–orbit coupling, and its ions at that structure, its Hartree–Fock orbitals and its dipole in small fields, in PySCF (13 atoms): 1,523 s on 8 vCPUs (AMD EPYC).", "ωB97X-D3(BJ) single points of a neutral and its cation, with the neutral's Hartree–Fock orbitals and G0W0 levels, in PySCF (13 atoms): 198 s on 4 vCPUs (AMD EPYC)."]}